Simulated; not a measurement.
{"formula": "Mn6Ga5Al", "space_group": "Cmmm", "property": "magnetic ground state among collinear orders", "method": {"name": "r²SCAN", "program": "dft", "known_error": "On metals of V to Ni other than oxides and halides in our tests, it told rightly whether a magnet has a net moment or is an antiferromagnet in 82 of 96, made strong magnets' net moments 14% too large on average, and gave moments to 13 of 22 that have no magnetic order. Its competing phases and elements may have used one too. Put on one zero, their energies agreed within 0.13 meV per atom in nine of ten, but about one magnetic run in fifty ended in another state."}, "notes": ["The moments are spins alone, and a site's is that within a sphere whose radius is about 0.4 of its atom's shortest bond.", "A label such as Mn1 counts that element's sites, in the structure's order.", "r²SCAN can give a metal moments that are too large, or that the real one lacks, and can choose the wrong order.", "r²SCAN's large moments on Mn made several metals' volumes over 5% too large in our tests."], "caution": "Some of these results are doubtful; see the notes after them.", "values": {"magnetic_order": "antiferromagnetic", "kind_of_order_is_decided_in_this_method": true, "net_moment_μB_per_formula_unit": 0.0, "site_moments_μB": {"Mn1": [3.37, -3.37], "Mn2": [3.41, -3.41]}, "list_of_orders": [{"order": "the ground state's order (spins opposed in none of the Mn1–Mn2 pairs at 2.68 Å, none of the Mn2–Mn2 pairs at 2.68 Å and all of the Mn1–Mn1 pairs at 3.74 Å)", "energy_meV_per_magnetic_atom": -19.4}, {"order": "spins opposed in none of the Mn1–Mn2 pairs at 2.68 Å, none of the Mn2–Mn2 pairs at 2.68 Å and half of the Mn1–Mn1 pairs at 3.74 Å", "energy_meV_per_magnetic_atom": -7.9}, {"order": "parallel spins", "energy_meV_per_magnetic_atom": 0}, {"order": "spins opposed in all of the Mn1–Mn2 pairs at 2.68 Å, all of the Mn2–Mn2 pairs at 2.68 Å and none of the Mn1–Mn1 pairs at 3.74 Å", "energy_meV_per_magnetic_atom": 26}]}, "structure": {"cell": {"a": 3.925, "b": 11.781, "c": 7.306}, "sites": [["Mn", "4k", 0, 0, 0.2488], ["Mn", "8n", 0, 0.333, 0.2502], ["Ga", "2b", 0.5, 0, 0], ["Ga", "4i", 0, 0.1666, 0], ["Ga", "4j", 0, 0.1647, 0.5], ["Al", "2c", 0.5, 0, 0.5]], "relaxed_in": "r²SCAN", "starting_structure": "a calculated one from the Alexandria database"}, "ground_state": {"method": "r²SCAN", "program": "dft", "energy_above_hull_meV_per_atom": 0}, "notes_on_the_results": {"notes": ["By their coarse meshes of k-points, the list's energies can be several meV off.", "Spins are parallel out to 2.78 Å, and opposed in all of the Mn1–Mn1 pairs at 3.63 Å and in all of the Mn2–Mn2 pairs at 3.65 Å. The spins form alternating (001) layers, 3.7 Å apart.", "This is the lowest state found from 35 collinear starts. The list's distances and energies, per Mn, are from rougher runs with fewer k-points, on the structure relaxed from parallel spins. With the two compared states relaxed and with the full k-points, this state lies 66 meV per Mn below parallel spins. The list leaves out further states, from −2.5 up.", "This order ends lower than in the list, after a relaxation that strains the crystal by up to 3.4%."]}}